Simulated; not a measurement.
{"formula": "Zr2Rh2BiAs", "space_group": "Pm", "property": "Bader charges", "method": {"name": "r²SCAN, with Bader's analysis of the density", "program": "our DFT code", "known_error": "In our tests on over 100 crystals, our DFT code's and VASP's mean charges of an element differed by 0.01 e in the median, and by about 0.3 e at most, in perchlorates, where our DFT code's match a calculation with all the electrons."}, "notes": ["Sites are numbered by element in the order of the structure's list, and are given only where an element's atoms differ by 0.05 e or more.", "A Bader charge is not an oxidation state: in a salt it's usually smaller, and in an alloy it also counts how the atoms share the space.", "Our own script averages the atoms' charges, and gives any maximum of the density on a bond between two like atoms of a non-metal or metalloid to those atoms.", "The values leave out spin–orbit coupling."], "caution": "The crystal's structure or ground state is in some doubt; see the notes after the results.", "values": {"mean_charges_e": {"Zr": 1.66, "Rh": -1.15, "Bi": -0.34, "As": -0.68}, "charges_of_unlike_sites_e": {"Zr1": 1.65, "Zr2": 1.69, "Zr3": 1.67, "Zr4": 1.67, "Zr5": 1.66, "Zr6": 1.64, "Zr7": 1.62, "Zr8": 1.68, "Rh1": -1.09, "Rh2": -1.09, "Rh3": -1.15, "Rh4": -1.29, "Rh5": -1.21, "Rh6": -1.15, "Rh7": -1.14, "Rh8": -1.1}, "mean_basin_volumes_Å3": {"Zr": 14.9, "Rh": 21.2, "Bi": 27.0, "As": 22.7}}, "structure": {"cell": {"a": 10.814, "b": 4.41, "c": 10.842, "beta": 109.53}, "sites": [["Zr", "1a", 0, 0, 0], ["Zr", "1a", 0.2402, 0, 0.7539], ["Zr", "1a", 0.4913, 0, 0.5083], ["Zr", "1a", 0.7482, 0, 0.2711], ["Zr", "1b", 0.1204, 0.5, 0.3944], ["Zr", "1b", 0.373, 0.5, 0.1342], ["Zr", "1b", 0.6124, 0.5, 0.8761], ["Zr", "1b", 0.8742, 0.5, 0.6318], ["Rh", "1a", 0.0007, 0, 0.7545], ["Rh", "1a", 0.2414, 0, 0.5148], ["Rh", "1a", 0.504, 0, 0.2682], ["Rh", "1a", 0.744, 0, 0.0067], ["Rh", "1b", 0.1227, 0.5, 0.1222], ["Rh", "1b", 0.3607, 0.5, 0.8744], ["Rh", "1b", 0.6098, 0.5, 0.6241], ["Rh", "1b", 0.873, 0.5, 0.3948], ["Bi", "1a", 0.2439, 0, 0.2596], ["Bi", "1a", 0.4941, 0, 0.0092], ["Bi", "1a", 0.7444, 0, 0.755], ["Bi", "1b", 0.8719, 0.5, 0.1353], ["As", "1a", 0.9955, 0, 0.5107], ["As", "1b", 0.121, 0.5, 0.8798], ["As", "1b", 0.3673, 0.5, 0.6329], ["As", "1b", 0.6204, 0.5, 0.3866]], "relaxed_in": "r²SCAN", "starting_structure": "a calculated one from the Open Quantum Materials Database"}, "ground_state": {"method": "r²SCAN", "program": "our DFT code", "energy_above_hull_meV_per_atom": 35, "magnetic_order": "none"}, "notes_on_the_results": {"notes": ["The remaining notes are on the crystal's structure and ground state.", "Spin–orbit coupling narrows the gap in r²SCAN little, if at all. In our tests on such compounds of Pb, Bi or Po, that gap was typically 20 to 30% narrower than HSE06's, which may itself be too wide."]}, "run_times": {"this_property": ["Our DFT code, r²SCAN single point with Bader charges (24 atoms, 84 k-points): 24 s on 16 vCPUs (AMD EPYC)."]}}